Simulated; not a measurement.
{"title": "SiH₃CH₃(g) → SiH₂CH₃* + H*, at the two atoms of one dimer (bare Si and bare As) on Si(001)-2×1", "sort": "dissociative adsorption", "process": "epitaxy on Si from the vapour, or its doping, pretreatment or contamination", "equation": "SiH₃CH₃(g) → SiH₂CH₃* + H*", "surface": "Si(001)-2×1: rows of dimers, eight to a cell. It is clean. The site is the two atoms of one dimer (Si and As), which are bare. In the equation, * marks a group on the surface.", "molecules": ["methylsilane"], "series": [{"series": "dissociative adsorption, as the site's atoms change (reaction: SiH₃CH₃(g) → SiH₂CH₃* + H*; crystal: Si; face: (001)-2×1; cover of the other sites: none; site: the two atoms of one dimer)", "what_changes": "the site's atoms", "here": "at the two atoms of one dimer (bare Si and bare As)"}, {"series": "dissociative adsorption, as the reaction changes (crystal: Si; face: (001)-2×1; cover of the other sites: none; at the two atoms of one dimer (bare Si and bare As))", "what_changes": "the reaction", "here": "SiH₃CH₃(g) → SiH₂CH₃* + H*"}], "method": {"slab": "The slab has 7 atomic layers, and was built at the bulk's r²SCAN+rVV10 lattice constants. Its lowest two layers are held, as is the underside's ending of H. The top's reconstruction and cover were chosen, and weren't tested against others. For this record DFT relaxed all but the 64 held atoms of the slab's 144 (Si₁₁₁AsH₃₂), in a periodic cell of 15.37 by 15.37 Å at 90° (2.36 nm²) that is 27.5 Å high.", "dft": "Plane-wave PAW DFT in our DFT code, with a cutoff of 510 eV (around which the plane waves fade out), the single k-point (0.25, 0.25), Gaussian smearing of 0.02 eV and a dipole correction. Each gas is one molecule in a box, at the same cutoff. Structures were converged on r²SCAN+rVV10's own forces, to 0.03 eV/Å unless a doubt says otherwise, by our optimiser, in which a learned potential only chooses the next point. Each energy is then a single point with a search for lower electronic states, magnetic ones included. The values in HSE06-D3(BJ), rev-vdW-DF2 and RPBE are such single points on r²SCAN+rVV10's structures, and not those methods' own minima or saddles. RPBE has no dispersion term, so can put a state that dispersion binds, as it does a large adsorbed molecule, far too high.", "search": "Paths were searched with the potential PET-MAD (PET-MAD-S 1.6, learned from r²SCAN without spin), with D3(BJ) added. From 2 choices of reacting atoms it relaxed 337 poses with the bonds half made, tried to climb from 48 of them to saddles, and drove the bonds from 30 other starts, and found 24 paths, repeats included. The choices were of these sorts: SiH₂CH₃ goes to the Si atom and H to the As atom; SiH₂CH₃ goes to the As atom and H to the Si atom. Some of those tries were on this slab with its other bare atoms of group IV capped by H, since the potential can let them catch the fragments. A saddle from there was only a first guess on the bare slab. 8 of the lowest paths were then tried in DFT. The record gives one that runs downhill from the gas if there is one, and otherwise the lowest, preferring those without side reactions. Each saddle has a negative curvature in DFT, and was followed down on both sides. A lower path, or another reaction altogether, may exist. Any barrier between the gas and the path's start wasn't searched for in DFT.", "zero_point_terms": "They are harmonic, from the vibrations of 14 atoms at and around the reacting bonds, with all the others held. Each is for r²SCAN+rVV10's own states, and needn't suit a method whose value is between others.", "warnings": "The optimiser's points go through the program's interface for dynamics, which can warn of a trajectory's energy whenever the search jumps to an unrelated structure. A real change of electronic state at a given structure shows against its single point, and is then listed as a doubt."}, "known_errors": ["This sort of step missed our check against measurements. Against 3 measured activation energies of hydrides' and HCl's sticking on Si(001) and Ge(001), with zero-point terms added and the lowest of our mechanisms for each, r²SCAN+rVV10 was off by 0.33 eV on average (98% of their mean size), and too low in each. On the same structures the error was 0.26 eV (77%) in HSE06-D3(BJ), 0.21 eV (62%) in rev-vdW-DF2, 0.19 eV (57%) in RPBE. An apparent activation energy of sticking is only a rough measure of the saddle's energy from the gas.", "In 94 random steps of this kind, a second search with two to four times the tries found a path more than 0.1 eV lower, or one with no barrier, in 6, where barriers averaged 1.0 eV. Six slower ones hadn't ended, and neither search can find a mechanism that wasn't among its routes.", "On our structures, mostly of non-metals, VASP's single points repeated 133 of r²SCAN+rVV10's barriers to 0.008 eV on average (1% of their mean size), and 159 reaction energies to 0.012 eV (1%). A finer k-mesh moved such values by under 0.01 eV on average (under 1%), and by 0.17 eV at most.", "Energies are electronic ones, extrapolated to no smearing, with no zero-point, thermal or entropy terms and no spin–orbit coupling. They hold for this slab and coverage, and the slab's size wasn't varied for this case."], "reacting_bonds": {"site_and_mechanism": "SiH₂CH₃ goes to the As atom and H to the Si atom", "bonds_to_form": ["Si145–As12", "H150–Si11"], "bonds_to_break": ["Si145–H150"]}, "outcome": "One saddle was found on the path.", "values": [{"quantity": "barrier", "definition": "The energy of the saddle less that of the adsorbed complex. The path itself starts 0.29 eV above the latter, and no barrier between those two was calculated.", "eV": {"r²SCAN+rVV10": 0.66, "HSE06-D3(BJ)": 0.71, "rev-vdW-DF2": 0.61, "RPBE": 0.68}, "agreement": "The slab's 3 methods with dispersion span 0.10 eV, or 15% of r²SCAN+rVV10's value.", "zero_point_term_to_add_eV": {"r²SCAN+rVV10": -0.02}}, {"quantity": "saddle's energy from the gas", "definition": "The energy of the saddle less that of the reactants apart. It's negative where the saddle lies below the gas's level.", "eV": {"r²SCAN+rVV10": 0.12, "HSE06-D3(BJ)": 0.07, "rev-vdW-DF2": 0.13, "RPBE": 0.64}, "agreement": "The slab's 3 methods with dispersion agree on the sign, and span 0.06 eV, or 50% of r²SCAN+rVV10's value. RPBE, without dispersion, has the same sign as r²SCAN+rVV10.", "zero_point_term_to_add_eV": {"r²SCAN+rVV10": 0.01}}, {"quantity": "reverse barrier", "definition": "The energy of the saddle less that of the path's end.", "eV": {"r²SCAN+rVV10": 1.51, "HSE06-D3(BJ)": 1.59, "rev-vdW-DF2": 1.42, "RPBE": 1.35}, "agreement": "The slab's 3 methods with dispersion span 0.17 eV, or 11% of r²SCAN+rVV10's value.", "zero_point_term_to_add_eV": {"r²SCAN+rVV10": -0.03}}, {"quantity": "adsorption energy", "definition": "The energy of the adsorbed complex less that of the reactants apart. It's negative where the gas binds, before it reacts. Only places near the reacting sites were searched.", "eV": {"r²SCAN+rVV10": -0.54, "HSE06-D3(BJ)": -0.65, "rev-vdW-DF2": -0.48, "RPBE": -0.04}, "agreement": "The slab's 3 methods with dispersion agree on the sign, and span 0.17 eV, or 31% of r²SCAN+rVV10's value. RPBE, without dispersion, has the same sign as r²SCAN+rVV10.", "zero_point_term_to_add_eV": {"r²SCAN+rVV10": 0.03}}, {"quantity": "reaction energy", "definition": "The energy of the path's end less that of the reactants apart. It's negative where the step releases energy. The product is the minimum in which this path ends, and may not be the lowest.", "eV": {"r²SCAN+rVV10": -1.39, "HSE06-D3(BJ)": -1.52, "rev-vdW-DF2": -1.29, "RPBE": -0.71}, "agreement": "The slab's 3 methods with dispersion agree on the sign, and span 0.23 eV, or 17% of r²SCAN+rVV10's value. RPBE, without dispersion, has the same sign as r²SCAN+rVV10.", "zero_point_term_to_add_eV": {"r²SCAN+rVV10": 0.05}}], "rate_constants": {"about": "log₁₀ of rates in s⁻¹ over one saddle at one site, by harmonic transition-state theory. Each takes its method's energies, and r²SCAN+rVV10's quantum vibrations of the atoms that the zero-point terms cover, with those under 50 cm⁻¹ raised to that. The spread is that of the methods with dispersion. It isn't the whole error, since tunnelling, other paths, anharmonic motion and the other atoms' entropy are left out. None is given where a barrier is too low for the theory, or from a molecule that the method binds by under 3kT. They haven't been checked against measurements, and aren't rates of growth or etching.", "tables": [{"of": "From the gas over the saddle. It's for a free site and an ideal gas at 1 Torr, and holds while adsorbed molecules mostly desorb again. None is given where they would mostly fill the site.", "rates": [{"celsius": 400, "log10_per_second": {"r²SCAN+rVV10": 0.2, "HSE06-D3(BJ)": 0.6, "rev-vdW-DF2": 0.1, "RPBE": -3.7}, "spread_in_decades": 0.5}, {"celsius": 600, "log10_per_second": {"r²SCAN+rVV10": 0.6, "HSE06-D3(BJ)": 0.9, "rev-vdW-DF2": 0.5, "RPBE": -2.4}, "spread_in_decades": 0.4}, {"celsius": 800, "log10_per_second": {"r²SCAN+rVV10": 0.9, "HSE06-D3(BJ)": 1.1, "rev-vdW-DF2": 0.8, "RPBE": -1.6}, "spread_in_decades": 0.3}, {"celsius": 1000, "log10_per_second": {"r²SCAN+rVV10": 1.1, "HSE06-D3(BJ)": 1.3, "rev-vdW-DF2": 1.1, "RPBE": -1.0}, "spread_in_decades": 0.2}]}, {"of": "From the adsorbed complex over the saddle. The molecule can desorb instead, so this doesn't rank gases by how readily they react.", "rates": [{"celsius": 400, "log10_per_second": {"r²SCAN+rVV10": 7.2, "HSE06-D3(BJ)": 6.7, "rev-vdW-DF2": 7.5, "RPBE": null}, "spread_in_decades": 0.8}, {"celsius": 600, "log10_per_second": {"r²SCAN+rVV10": 8.3, "HSE06-D3(BJ)": 7.9, "rev-vdW-DF2": 8.5, "RPBE": null}, "spread_in_decades": 0.6}, {"celsius": 800, "log10_per_second": {"r²SCAN+rVV10": 9.0, "HSE06-D3(BJ)": 8.7, "rev-vdW-DF2": 9.2, "RPBE": null}, "spread_in_decades": 0.5}, {"celsius": 1000, "log10_per_second": {"r²SCAN+rVV10": 9.4, "HSE06-D3(BJ)": 9.2, "rev-vdW-DF2": 9.6, "RPBE": null}, "spread_in_decades": 0.4}]}, {"of": "Backwards from the path's end over the saddle.", "rates": [{"celsius": 400, "log10_per_second": {"r²SCAN+rVV10": 1.6, "HSE06-D3(BJ)": 1.0, "rev-vdW-DF2": 2.3, "RPBE": 2.8}, "spread_in_decades": 1.3}, {"celsius": 600, "log10_per_second": {"r²SCAN+rVV10": 4.2, "HSE06-D3(BJ)": 3.7, "rev-vdW-DF2": 4.7, "RPBE": 5.1}, "spread_in_decades": 1.0}, {"celsius": 800, "log10_per_second": {"r²SCAN+rVV10": 5.8, "HSE06-D3(BJ)": 5.4, "rev-vdW-DF2": 6.2, "RPBE": 6.5}, "spread_in_decades": 0.8}, {"celsius": 1000, "log10_per_second": {"r²SCAN+rVV10": 6.9, "HSE06-D3(BJ)": 6.6, "rev-vdW-DF2": 7.2, "RPBE": 7.5}, "spread_in_decades": 0.6}]}]}, "notes": ["HSE06-D3(BJ)'s values are less sure, since the program warned of the surface before the step, the saddle, the path's end and the adsorbed complex (dispersion reference change, gap may close)."], "states": {"about": "All of these are r²SCAN+rVV10's, unless a key names another method. An atom's number is its place in the cell, and a bonded neighbour is any atom within about 1.3 times the sum of the covalent radii, which at a saddle can be a mere contact. Energies count from the surface before the step, with any arriving gas far away. An imaginary wavenumber is from DFT's curvature along a direction that the optimiser's model gave, so its size is a lower limit. Stiff vibrations are the harmonic ones above 1300 cm⁻¹, of the atoms around the reacting bonds alone. Bader's charges are left out where their basins were doubtful, and on a slab with covalent bonds between like atoms, where their signs can mislead. Löwdin's are on another scale, and are too positive by the electrons that their orbitals miss, as their mean shows. Atoms' moments are Hirshfeld's. A slab's gap and edges are those of the whole thin slab at its k-points, surface states and underside included, so they aren't the material's own. Those points omit Γ, so they can overstate even the slab's gap, and serve only to compare states. Where a molecule has no bound empty level, its LUMO is a state of its box. The dipole is the whole cell's, and is positive where its positive end is on top.", "in_order": [{"state": "the surface before the step", "is": "a minimum", "bonded_neighbours_Å": {"Si11": "Si23 2.35, Si27 2.35, As12 2.42", "As12": "Si11 2.42, Si28 2.43, Si24 2.43"}, "loewdin_charges_e": {"Si11": 0.14, "As12": -0.1, "mean of all atoms": 0.04}, "moments_muB": {"cell": 1.0, "Si11": 0.56}, "gap_eV": {"r²SCAN+rVV10": 0.6, "HSE06-D3(BJ)": 0.96}, "band_edges_from_the_vacuum_eV": {"r²SCAN+rVV10": {"highest_filled": -5.32, "lowest_empty": -4.72}, "HSE06-D3(BJ)": {"highest_filled": -5.47, "lowest_empty": -4.52}}, "dipole_e_Å": -0.32}, {"state": "the arriving gas", "is": "a molecule of SiCH₆", "lengths_Å": {"Si145–H150": 1.48}, "stiff_vibrations_per_cm": [1457, 1458, 2216, 2217, 2221, 3039, 3117, 3118], "bonded_neighbours_Å": {"Si145": "H152 1.48, H151 1.48, H150 1.48, C146 1.87", "H150": "Si145 1.48"}, "loewdin_charges_e": {"Si145": 0.74, "H150": -0.1, "mean of all atoms": 0.04}, "homo_lumo_gap_eV": {"r²SCAN+rVV10": 8.06, "HSE06-D3(BJ)": 8.33}}, {"state": "the adsorbed complex", "is": "a minimum off the path, the lowest that was found with the gas whole, which may lie at another site", "energy_eV": -0.54, "lengths_Å": {"Si145–H150": 1.48, "H151–Si7": 1.76, "Si145–Si7": 3.05}, "stiff_vibrations_per_cm": [1439, 1451, 1838, 2229, 2259, 3031, 3111, 3126], "bonded_neighbours_Å": {"Si7": "H151 1.76, Si23 2.34, Si19 2.35, Si8 2.38", "Si145": "H150 1.48, H152 1.48, H151 1.56, C146 1.85", "H150": "Si145 1.48", "H151": "Si145 1.56, Si7 1.76"}, "loewdin_charges_e": {"Si7": 0.24, "Si145": 0.86, "H150": -0.07, "H151": -0.1, "mean of all atoms": 0.04}, "moments_muB": {"cell": 1.0, "Si11": 0.56}, "gap_eV": {"r²SCAN+rVV10": 0.61, "HSE06-D3(BJ)": 0.99}, "dipole_e_Å": 0.23, "other_bonds_since_the_reactants": "Si7–H151 formed"}, {"state": "the path's start", "is": "a minimum", "energy_eV": -0.25, "lengths_Å": {"Si145–As12": 3.74, "H150–Si11": 1.75, "Si145–H150": 1.57}}, {"state": "the saddle", "is": "a saddle", "energy_eV": 0.12, "lengths_Å": {"Si145–As12": 2.83, "H150–Si11": 1.57, "Si145–H150": 1.81}, "angles_deg": {"H150–Si145–As12": 75, "Si145–H150–Si11": 122}, "imaginary_wavenumber_per_cm": 175, "stiff_vibrations_per_cm": [1431, 1446, 1795, 2159, 2243, 3017, 3094, 3132], "bonded_neighbours_Å": {"Si11": "H150 1.57, Si23 2.35, Si27 2.35, As12 2.39", "As12": "Si11 2.39, Si24 2.43, Si28 2.43, Si145 2.83", "Si145": "H152 1.48, H151 1.49, H150 1.81, C146 1.86, As12 2.83", "H150": "Si11 1.57, Si145 1.81"}, "loewdin_charges_e": {"Si11": 0.3, "As12": -0.14, "Si145": 0.83, "H150": -0.06, "mean of all atoms": 0.04}, "moments_muB": {"cell": 1.0, "Si4": 0.14, "Si7": 0.13, "Si15": 0.11}, "gap_eV": {"r²SCAN+rVV10": 0.11, "HSE06-D3(BJ)": 0.17}, "dipole_e_Å": 0.17}, {"state": "the path's end", "is": "a minimum", "energy_eV": -1.39, "lengths_Å": {"Si145–As12": 2.38, "H150–Si11": 1.49, "Si145–H150": 3.37}, "stiff_vibrations_per_cm": [1444, 1445, 2172, 2221, 2231, 3019, 3097, 3105], "bonded_neighbours_Å": {"Si11": "H150 1.49, Si27 2.35, Si23 2.35, As12 2.43", "As12": "Si145 2.38, Si24 2.43, Si11 2.43, Si28 2.44", "Si145": "H152 1.48, H151 1.48, C146 1.85, As12 2.38", "H150": "Si11 1.49"}, "loewdin_charges_e": {"Si11": 0.26, "As12": -0.01, "Si145": 0.72, "H150": -0.04, "mean of all atoms": 0.04}, "moments_muB": {"cell": 1.0, "Si4": 0.14, "Si7": 0.12}, "gap_eV": {"r²SCAN+rVV10": 0.11, "HSE06-D3(BJ)": 0.15}, "dipole_e_Å": 0.06}]}, "structures": {"about": "Positions in Å of the reacting groups and the atoms that hold them, with the vacuum along +z. The slab is periodic in its plane, so two bonded atoms may be printed a cell apart. The minima and saddles are r²SCAN+rVV10's.", "the path's start": "Si11 8.64 7.69 14.64; As12 10.98 7.69 15.14; Si23 7.79 5.72 13.71; Si24 11.39 5.73 13.76; Si27 7.78 9.65 13.72; Si28 11.39 9.65 13.76; Si145 8.29 7.92 17.73; C146 9.17 6.45 18.42; H147 9.35 6.61 19.48; H148 8.57 5.54 18.31; H149 10.13 6.29 17.92; H150 7.92 7.60 16.23; H151 6.93 8.13 18.28; H152 9.06 9.18 17.66", "the saddle": "Si11 8.58 7.68 14.74; As12 10.95 7.69 15.03; Si23 7.79 5.73 13.72; Si24 11.40 5.68 13.74; Si27 7.78 9.65 13.73; Si28 11.39 9.71 13.74; Si145 9.61 7.82 17.51; C146 10.87 6.66 18.23; H147 10.74 6.66 19.32; H148 10.71 5.65 17.86; H149 11.88 6.97 17.97; H150 8.29 7.64 16.29; H151 8.36 7.62 18.31; H152 9.88 9.28 17.47", "the path's end": "Si11 8.42 7.69 14.91; As12 10.86 7.68 14.91; Si23 7.79 5.76 13.72; Si24 11.39 5.62 13.72; Si27 7.79 9.61 13.72; Si28 11.40 9.75 13.74; Si145 11.31 7.51 17.23; C146 13.03 6.91 17.55; H147 13.22 6.88 18.63; H148 13.17 5.91 17.15; H149 13.79 7.56 17.09; H150 8.06 7.69 16.36; H151 10.28 6.57 17.72; H152 11.04 8.87 17.77"}, "run_times": ["relaxations with the learned potential PET-MAD and D3(BJ) (144 atoms): 69 s on 8 vCPUs (AMD EPYC).", "r²SCAN+rVV10 relaxation in our DFT code, with the learned potential PET-MAD choosing the steps, 5 runs (144 to 152 atoms): 332 to 1,155 s each on 16 vCPUs (AMD EPYC).", "r²SCAN+rVV10 single point in our DFT code, with a search for lower electronic states, 8 runs (144 to 152 atoms): 174 to 998 s each on 16 vCPUs (AMD EPYC, Intel Xeon).", "search for the step's paths with the learned potential PET-MAD and D3(BJ), 3 runs (152 to 166 atoms): 2,162 to 6,671 s each on 16 vCPUs (AMD EPYC).", "r²SCAN+rVV10 relaxation of a molecule in our DFT code, with the learned potential PET-MAD choosing the steps (8 atoms): 19 s on 8 vCPUs (AMD EPYC).", "r²SCAN+rVV10 single point of a molecule in our DFT code, with a search for lower electronic states (8 atoms): 18 s on 8 vCPUs (AMD EPYC).", "r²SCAN+rVV10 search for saddles and their ends in our DFT code, with the learned potential PET-MAD choosing the steps (152 atoms): 8,476 s on 16 vCPUs (AMD EPYC).", "rev-vdW-DF2 single point of a molecule in our DFT code, with a search for lower electronic states (8 atoms): 14 s on 8 vCPUs (AMD EPYC).", "RPBE single point of a molecule in our DFT code, with a search for lower electronic states (8 atoms): 9 s on 8 vCPUs (AMD EPYC).", "HSE06-D3(BJ) single point of a molecule in our DFT code, with a search for lower electronic states (8 atoms): 14 s on 8 vCPUs (AMD EPYC).", "rev-vdW-DF2 single point in our DFT code, with a search for lower electronic states (144 atoms): 136 s on 16 vCPUs (AMD EPYC).", "RPBE single point in our DFT code, with a search for lower electronic states (144 atoms): 163 s on 16 vCPUs (Intel Xeon).", "HSE06-D3(BJ) single point in our DFT code, with a search for lower electronic states (144 atoms): 26 s on one H200.", "rev-vdW-DF2 single points on 3 structures in our DFT code, with a search for lower electronic states (152 atoms): 657 s on 16 vCPUs (AMD EPYC).", "RPBE single points on 3 structures in our DFT code, with a search for lower electronic states (152 atoms): 1,059 s on 16 vCPUs (AMD EPYC).", "HSE06-D3(BJ) single points on 3 structures in our DFT code, with a search for lower electronic states (152 atoms): 75 s on one H200.", "r²SCAN+rVV10 force constants by finite differences in our DFT code, 4 runs (144 to 152 atoms): 1,204 to 4,064 s each on 16 vCPUs (AMD EPYC).", "r²SCAN+rVV10 force constants by finite differences in our DFT code (8 atoms): 98 s on 8 vCPUs (AMD EPYC)."]}